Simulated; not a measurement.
{"formula": "Rb2MgFeH6", "space_group": "P-3m1", "property": "relaxed structure and formation energy", "method": {"name": "r²SCAN", "program": "dft", "known_error": "On compounds other than oxides and halides in our tests, it missed measured formation enthalpies by 0.06 eV per atom and volumes by 1.6% on average. Its competing phases and elements may have used any of our builds. Put on one zero, their energies agreed within 0.13 meV per atom in nine of ten, but about one magnetic run in fifty ended in another state."}, "notes": ["A learned potential took the relaxation's first steps, and DFT finished it. No distortion of lower symmetry was looked for, except any that an order of spins or orbitals brings, so the crystal may be unstable against one.", "The hull is built from a list of measured and predicted phases of these elements, in the same method. Most of those were relaxed by a learned potential and then loosely by DFT, which in a few left the potential's cell as it was.", "In our tests the cohesive energies of 22 transition metals missed by 0.4 eV per atom on average, and a compound carries its elements' errors in proportion.", "The formation energy leaves out zero-point energy, which matters with so much hydrogen.", "Our list of phases has no other structure of this formula, so none was compared.", "The gap in r²SCAN is typically 20 to 30% too narrow, by our tests."], "structure": {"cell": {"a": 6.008, "c": 4.766}, "sites": [["Rb", "2d", "1/3", "2/3", 0.2848], ["Mg", "1a", 0, 0, 0], ["Fe", "1b", 0, 0, 0.5], ["H", "6i", 0.1296, 0.8704, 0.694]], "relaxed_in": "r²SCAN", "before_relaxation": {"source": "a guess, made by putting other elements into another crystal's structure, and relaxing or resizing it with learned potentials", "space_group": "P-3m1", "cell": {"a": 6.04, "c": 4.748}, "sites": [["Rb", "2d", "1/3", "2/3", 0.2916], ["Mg", "1a", 0, 0, 0], ["Fe", "1b", 0, 0, 0.5], ["H", "6i", 0.1283, 0.8717, 0.6926]]}}, "values": {"formation_energy_eV_per_atom": -0.291, "energy_above_hull_meV_per_atom": 0, "cohesive_energy_eV_per_atom": 2.48, "band_gap_eV": 1.98, "gap_is_direct": false, "least_direct_gap_eV": 2.02, "density_g_per_cm3": 2.87, "volume_Å3_per_atom": 14.9, "magnetic_order": "none", "dimensions_of_bonding": 3, "is_polar": false, "nearest_neighbours_Å": {"Fe–H": 1.64, "Mg–H": 1.99, "Rb–H": 2.88}, "neighbours": {"Rb": "9 H (3 at 2.88 and 6 at 3.03 Å)", "Mg": "6 H at 1.99 Å", "Fe": "6 H at 1.64 Å [FeH₆ octahedron]", "H": "1 Fe at 1.64 Å, 1 Mg at 1.99 Å and 3 Rb (1 at 2.88 and 2 at 3.03 Å)"}, "shortest_distances_of_other_pairs_Å": {"Mg–Fe": 2.38, "Rb–Fe": 3.62, "Rb–Mg": 3.72}, "lowest_mixture_of_other_formulas": [{"formula": "Mg2FeH6", "space_group": "Fm-3m", "share_of_atoms": 0.45, "formation_energy_eV_per_atom": -0.32, "structure_is_from": "the Materials Project"}, {"formula": "Rb3FeH6", "space_group": "Fm-3m", "share_of_atoms": 0.333, "formation_energy_eV_per_atom": -0.178, "structure_is_from": "Alexandria"}, {"formula": "RbH", "space_group": "Fm-3m", "share_of_atoms": 0.2, "formation_energy_eV_per_atom": -0.257, "structure_is_from": "the Materials Project"}, {"formula": "Fe", "share_of_atoms": 0.017}], "energy_above_that_mixture_meV_per_atom": -36}, "notes_on_the_results": {"notes": ["Through its 6 H, Mg shares faces with 2 Fe. Through its 6 H, Fe shares faces with 2 Mg. That count leaves out Rb.", "The formation energy is relative to bcc Rb, hcp Mg, ferromagnetic bcc Fe and H₂ molecules.", "The relaxed crystal is itself among the listed phases, one built by analogy with a form of Rb₂LiFeH₆.", "No moments survive from a start with parallel spins.", "The band gap is indirect, from Γ to L. The least direct gap lies at L."]}, "run_times": {"relaxation_and_ground_state": ["The learned potential PET-OMat, first guess at the structure, which DFT may not use (10 atoms): 11 s on 4 vCPUs (AMD EPYC).", "r²SCAN single point, 2 runs (10 atoms): 7 s (80 k-points, spin-polarised) and 7 s (252 k-points) on 4 vCPUs (Intel Xeon).", "r²SCAN relaxation (10 atoms, 80 k-points, 7 steps): 16 s on 4 vCPUs (Intel Xeon).", "r²SCAN single point with band energies, 3 runs (10 atoms, 80 k-points): from 5 s (bands at 23 k-points) to 8 s (bands at 29 k-points) on 4 vCPUs (Intel Xeon), summing to 20 s.", "Together these used 4.1 vCPU-minutes."]}}